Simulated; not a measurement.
{"formula": "KSnBi", "space_group": "P6_3mc", "property": "electric field gradients and quadrupole couplings", "method": {"name": "r²SCAN+rVV10", "program": "dft", "known_error": "In our tests on 74 crystals, 83 quadrupole couplings of various elements lay typically 10% from the measured ones, and within 25% four times in five, though small ones can be far off."}, "notes": ["The gradients are for atoms at rest. Vzz is the tensor's principal value of largest size. A coupling is the size of eQVzz/h, for the isotope's tabulated quadrupole moment Q (Stone, IAEA, INDC(NDS)-0833, 2021, and for Bi arXiv:2503.19488). The gradients are calculated with harder PAW data than usual, which can change the gradients at elements other than Bi by about a tenth.", "Spin–orbit coupling is left out, which can move the gradients at and beside Sn and Bi. In our tests it moved some heavy elements' by next to nothing, and Bi's in Bi₂Se₃ by over half.", "The remaining notes are on the crystal's structure and ground state.", "Without spin–orbit coupling, the gap in r²SCAN+rVV10 of a compound of Pb, Bi or Po can be far wider than the real one, as it is in PbTe and Bi₂Te₃.", "With spin–orbit coupling a gap in r²SCAN+rVV10 is usually too narrow, so it needn't be nearer the real one than the gap without."], "structure": {"cell": {"a": 4.489, "c": 12.977}, "sites": [["K", "2b", "1/3", "2/3", 0], ["Sn", "2a", 0, 0, 0.1946], ["Bi", "2b", "1/3", "2/3", 0.3083]], "relaxed_in": "r²SCAN+rVV10", "starting_structure": "a calculated one from the Alexandria database"}, "values": {"sites": {"K": {"Vzz_1e21_V_per_m2": -0.56, "asymmetry": 0.0, "isotope": "39K", "quadrupole_coupling_size_MHz": 0.822, "highest_NQR_line_MHz": 0.411}, "Sn": {"Vzz_1e21_V_per_m2": -13.9, "asymmetry": 0.0}, "Bi": {"Vzz_1e21_V_per_m2": -24.9, "asymmetry": 0.0, "Vzz_axis": "along c", "isotope": "209Bi", "quadrupole_coupling_size_MHz": 254, "highest_NQR_line_MHz": 42.3}}}, "ground_state": {"method": "r²SCAN+rVV10", "program": "dft", "energy_above_hull_meV_per_atom": 0, "magnetic_order": "none"}, "notes_on_the_results": {"notes": ["By Löwdin's projections, Bi's p orbital along the axis of Vzz holds 1.33 electrons, and the two across it 1.12 each on average. These counts move charge from anions to cations, so they compare only between sites with like neighbours, and to about 0.03 electron. In our tests such counts followed large changes of a gradient, but not always those of about 10%."]}, "run_times": {"this_property": ["r²SCAN+rVV10 single point with electric field gradients (6 atoms, 243 k-points, 800 eV cutoff): 49 s on 4 vCPUs (Intel Xeon).", "r²SCAN+rVV10 single point (6 atoms, 243 k-points): 21 s on 4 vCPUs (Intel Xeon).", "Together these used 4.7 vCPU-minutes."]}}